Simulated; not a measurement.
{"formula": "Zr3GaC2", "space_group": "P6_3/mmc", "property": "dilute substitutional solute", "of": {"solute": "Sb"}, "method": {"name": "r²SCAN supercell, relaxed in a fixed cell and corrected for its strain", "program": "dft", "known_error": "In pure non-magnetic metals, plain r²SCAN missed 22 measured heats of solution by 0.13 eV on average and up to 0.5, 32 changes of volume by 0.6 Å³ and up to 3.8, with transition metals' the worst, and 18 bindings with a vacancy by 0.07 eV and up to 0.2, and all three heats at saturation were 0.3 to 0.7 eV too high; no compound was checked."}, "notes": ["One atom of Sb took the place of one of Ga or Zr or C in a supercell of 108 atoms that repeats every 10.0 Å, and the atoms were relaxed in the fixed cell. Each of four unlike sites was calculated.", "An element's sites are numbered in the order in which the structure lists them."], "structure": {"cell": {"a": 3.345, "c": 19.485}, "sites": [["Zr", "2a", 0, 0, 0], ["Zr", "4f", "1/3", "2/3", 0.1333], ["Ga", "2b", 0, 0, 0.25], ["C", "4f", "1/3", "2/3", 0.5726]], "relaxed_in": "r²SCAN", "starting_structure": "a calculated one, made by putting other elements into a structure from the Materials Project or the Crystallography Open Database and relaxing it with the learned potential PET-OMat"}, "values": {"replaces": "Ga", "heat_of_solution_from_its_element_eV": -1.9, "chemical_potential_of_the_replaced_atom_for_that_heat_from_its_element_eV": -0.84, "heat_of_solution_at_saturation_eV": -0.67, "change_of_volume_Å3_per_solute_atom": 3.0}, "ground_state": {"method": "r²SCAN", "program": "dft", "energy_above_hull_meV_per_atom": 0, "magnetic_order": "none"}, "notes_on_the_results": {"notes": ["Its heat of solution on Ga is −1.90 eV, counted from rhombohedral Sb (space group R-3m), so dissolving it gives off heat. That is for the growth of the host that favours the solute most, with a chemical potential, counted from the element at 0 K, of −0.84 eV for Ga, in equilibrium with solid ZrGa from the Materials Project, solid Zr₄GaC₃ from OQMD and solid Zr₆GaC₄ from Alexandria. The heat would be 3.33 eV on Zr2, 3.39 eV on C and 6.20 eV on Zr1, in the growth that favours each. So those differences needn't be site preferences. The Sb prefers the site of Ga to that of C by 5.29 eV where the host is grown poorest in Ga or C, and the site of Ga to that of Zr2 by 4.91 eV where it is poorest in Zr. At saturation the heat on Ga is −0.67 eV, with chemical potentials, counted from the elements at 0 K, of −0.92 eV for Sb and −0.53 eV for Ga, in equilibrium with solid ZrGa from the Materials Project, solid Zr₂Ga₃ from the Materials Project and solid Zr₅GaSb₃ (structure by analogy). That heat depends on how stable solid Zr₅GaSb₃ really is, for which only a predicted structure was used. With little or no cost even then, it may dissolve far beyond the dilute limit, or form a compound that isn't listed.", "With the Sb on Ga, relaxing moves the nearest atoms: 6 Zr by 0.02 Å outwards; 6 Ga by 0.16 Å outwards. The Sb stays on the site, and as nearest neighbours has 6 Zr at 3.00 Å and 6 Ga at 3.50 Å. By the cell's stress and the host's bulk modulus, each atom of Sb would swell the crystal by 3.0 Å³, or 19% of a mean atom's volume. This state has no moments, and no run started with one on the solute.", "On Zr2 the Sb would change the volume by +2.2 Å³, and has 3 C at 2.35 Å. On C it would change the volume by +21.1 Å³, and has 6 Zr at 2.57 to 2.67 Å. On Zr1 it would change the volume by +0.5 Å³, and has 6 C at 2.41 Å.", "No site between the atoms was calculated. Each cell was relaxed again after the Sb had been pushed 0.3 Å off its place, so that no symmetry could hold it. That gained no more than 0.02 eV. A lower form may still have been missed. Zero-point motion and the entropy of vibrations are left out."]}, "run_times": {"this_property": ["Choice of a supercell: 2 s on 16 vCPUs (AMD EPYC).", "r²SCAN single point, 3 runs (12 atoms, 972 k-points): 22 to 37 s each on 4 vCPUs (Intel Xeon), summing to 82 s.", "r²SCAN single point, 8 runs (108 atoms): from 51 s to 4.8 min (both of those: 18 k-points, spin-polarised) on 16 vCPUs, summing to 15 min.", "r²SCAN relaxation in a fixed cell, 12 runs (108 atoms, 18 k-points): from 34 s (4 steps) to 4.2 min (5 steps) on 16 vCPUs, summing to 22 min.", "Together these used 10 vCPU-hours.", "Its runs, timed or not, include those on the perfect crystal, but not any shared ones behind its elements' energies and its competing phases."]}}